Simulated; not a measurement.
{"formula": "Mg5Au", "space_group": "Cmcm", "property": "plasma frequency and Fermi velocity", "method": {"name": "r²SCAN", "program": "The DFT code and BoltzTraP2 26.3.1", "known_error": "In our tests on 28 metals, its plasma frequencies missed the measured ones by 13% in the median and were mostly too high, most of all in the magnets Fe and FeSn, at 1.7 and 2.6 times the measured."}, "notes": ["BoltzTraP2 interpolated the bands from 4883 irreducible k-points. The sums over the Fermi surface are at 300 K, without spin–orbit coupling. The plasma frequency is Drude's, unscreened. All electrons are taken to have one mean free path λ, which isn't calculated. Correlations that make electrons heavier are left out."], "caution": "The crystal's structure or ground state is in some doubt; see the notes after the results.", "structure": {"cell": {"a": 3.386, "b": 17.095, "c": 8.802}, "sites": [["Mg", "4a", 0, 0, 0], ["Mg", "4c", 0, 0.3846, 0.25], ["Mg", "4c", 0, 0.5775, 0.25], ["Mg", "8f", 0, 0.1809, 0.0424], ["Au", "4c", 0, 0.7532, 0.25]], "relaxed_in": "r²SCAN", "starting_structure": "a calculated one from the Alexandria database"}, "values": {"plasma_frequency_eV": 5.98, "rms_fermi_velocity_1e5_m_per_s": 8.71, "resistivity_times_mean_free_path_1e-16_ohm_m2": 12.8, "lowest_plasma_frequency_eV": 5.26, "highest_plasma_frequency_eV": 6.76, "resistivity_times_mean_free_path_along_best_axis_1e-16_ohm_m2": 10.3, "resistivity_times_mean_free_path_along_worst_axis_1e-16_ohm_m2": 16.5}, "ground_state": {"method": "r²SCAN", "program": "dft", "energy_above_hull_meV_per_atom": 62, "magnetic_order": "none"}, "notes_on_the_results": {"notes": ["The plasma frequency is 6.76 eV along c, 5.83 along a and 5.26 along b, with a root mean square of 5.98. On their own k-mesh, these sums have 0.38 states per eV and atom at the Fermi level.", "The resistivity times λ is 10.3 × 10⁻¹⁶ Ω m² along c, 13.1 along a and 16.5 along b, with a harmonic mean of 12.8.", "The remaining notes are on the crystal's structure and ground state.", "The crystal's relaxation began in space group P2_1/m with 12 atoms in the primitive cell, and ended within 0.03 Å of the higher symmetry of space group Cmcm.", "Learned potentials relaxed some other structures of this formula and put them higher, and DFT didn't calculate them, so one may still be lower."]}, "run_times": {"this_property": ["r²SCAN single point with band energies, 13 runs (12 atoms, 180 k-points): from 13 s (bands at 108 k-points) to 44 s (bands at 1,220 k-points) on 16 vCPUs (AMD EPYC), summing to 5.7 min.", "BoltzTraP2, band interpolation and Boltzmann transport, 4 runs (12 atoms, 7 bands): from 8 s (108 irreducible k-points) to 21 s (1,810 irreducible k-points) on 4 vCPUs (AMD EPYC), summing to 50 s.", "BoltzTraP2, band interpolation and Boltzmann transport (12 atoms, 7 bands, 4,883 irreducible k-points): 60 s on 32 vCPUs (AMD EPYC).", "Together these used 2.1 vCPU-hours."]}}